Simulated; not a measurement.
{"formula": "Rb2LiSn4", "space_group": "P-1", "property": "Mössbauer parameters", "of": {"nucleus": "119Sn"}, "method": {"name": "r²SCAN", "program": "dft", "known_error": "In our tests its isomer shifts missed 27 measured ones by 0.12 mm/s on average, and its splittings were typically a quarter off, and too large for tin(II)."}, "notes": ["The parameters are for atoms at rest. Velocities are for the γ ray of 23.87 keV. The splitting has the sign of eQVzz, for the excited level's tabulated quadrupole moment Q of −132 mb (Stone, IAEA, INDC(NDS)-0833, 2021). A site's number counts its element's sites in the structure's order.", "The isomer shift is against CaSnO₃ or SnO₂, from the density at the nucleus by a straight line that is fitted to the measured shifts of 27 sites. How well it ranks similar crystals hasn't been tested.", "Spin–orbit coupling is left out, which can move the gradients at and beside Sn. In our tests it moved some heavy elements' by next to nothing, and Bi's in Bi₂Se₃ by over half.", "Where the asymmetry is near 1, the signs and Vzz's axis say little.", "The remaining notes are on the crystal's structure and ground state.", "The gap in r²SCAN is typically 20 to 30% too narrow, by our tests."], "values": {"sites": {"Sn1": {"isomer_shift_mm_per_s": 2.35, "quadrupole_splitting_mm_per_s": 1.15, "Vzz_1e21_V_per_m2": -12.4, "asymmetry": 0.84, "Vzz_axis": "at 27° to its shortest bond (to Li)"}, "Sn2": {"isomer_shift_mm_per_s": 2.34, "quadrupole_splitting_mm_per_s": -1.18, "Vzz_1e21_V_per_m2": 12.7, "asymmetry": 0.89, "Vzz_axis": "at 90° to its shortest bond (to Li)"}, "Sn3": {"isomer_shift_mm_per_s": 2.33, "quadrupole_splitting_mm_per_s": 1.2, "Vzz_1e21_V_per_m2": -13.6, "asymmetry": 0.61, "Vzz_axis": "at 28° to its shortest bond (to Li)"}, "Sn4": {"isomer_shift_mm_per_s": 2.35, "quadrupole_splitting_mm_per_s": 1.16, "Vzz_1e21_V_per_m2": 12.2, "asymmetry": 1.0}, "Sn5": {"isomer_shift_mm_per_s": 2.34, "quadrupole_splitting_mm_per_s": 1.16, "Vzz_1e21_V_per_m2": -13.1, "asymmetry": 0.64, "Vzz_axis": "at 28° to its shortest bond (to Li)"}, "Sn6": {"isomer_shift_mm_per_s": 2.32, "quadrupole_splitting_mm_per_s": -1.17, "Vzz_1e21_V_per_m2": 12.5, "asymmetry": 0.9, "Vzz_axis": "at 89° to its shortest bond (to Li)"}, "Sn7": {"isomer_shift_mm_per_s": 2.35, "quadrupole_splitting_mm_per_s": -1.19, "Vzz_1e21_V_per_m2": 12.8, "asymmetry": 0.9, "Vzz_axis": "at 89° to its shortest bond (to Li)"}, "Sn8": {"isomer_shift_mm_per_s": 2.33, "quadrupole_splitting_mm_per_s": 1.17, "Vzz_1e21_V_per_m2": -13.0, "asymmetry": 0.72, "Vzz_axis": "at 25° to its shortest bond (to Li)"}, "Sn9": {"isomer_shift_mm_per_s": 2.32, "quadrupole_splitting_mm_per_s": -1.21, "Vzz_1e21_V_per_m2": 13.0, "asymmetry": 0.88, "Vzz_axis": "at 89° to its shortest bond (to Li)"}, "Sn10": {"isomer_shift_mm_per_s": 2.34, "quadrupole_splitting_mm_per_s": 1.14, "Vzz_1e21_V_per_m2": -12.5, "asymmetry": 0.81, "Vzz_axis": "at 26° to its shortest bond (to Li)"}, "Sn11": {"isomer_shift_mm_per_s": 2.38, "quadrupole_splitting_mm_per_s": -1.13, "Vzz_1e21_V_per_m2": 11.9, "asymmetry": 0.97, "Vzz_axis": "at 60° to its shortest bond (to Sn)"}, "Sn12": {"isomer_shift_mm_per_s": 2.31, "quadrupole_splitting_mm_per_s": 1.15, "Vzz_1e21_V_per_m2": -13.0, "asymmetry": 0.67, "Vzz_axis": "along c"}, "Sn13": {"isomer_shift_mm_per_s": 2.35, "quadrupole_splitting_mm_per_s": 1.17, "Vzz_1e21_V_per_m2": 12.3, "asymmetry": 0.98}, "Sn14": {"isomer_shift_mm_per_s": 2.32, "quadrupole_splitting_mm_per_s": 1.17, "Vzz_1e21_V_per_m2": -13.2, "asymmetry": 0.67, "Vzz_axis": "at 26° to its shortest bond (to Li)"}, "Sn15": {"isomer_shift_mm_per_s": 2.31, "quadrupole_splitting_mm_per_s": 1.17, "Vzz_1e21_V_per_m2": -13.2, "asymmetry": 0.67, "Vzz_axis": "at 27° to its shortest bond (to Li)"}, "Sn16": {"isomer_shift_mm_per_s": 2.38, "quadrupole_splitting_mm_per_s": -1.13, "Vzz_1e21_V_per_m2": 12.4, "asymmetry": 0.79, "Vzz_axis": "at 59° to its shortest bond (to Sn)"}}, "mean_isomer_shift_mm_per_s": 2.34}, "structure": {"cell": {"a": 9.764, "b": 14.889, "c": 15.037, "alpha": 97.36, "beta": 103.61, "gamma": 102.45}, "sites": [["Rb", "2i", 0.0064, 0.1312, 0.3707], ["Rb", "2i", 0.0374, 0.3968, 0.1266], ["Rb", "2i", 0.1036, 0.9084, 0.9346], ["Rb", "2i", 0.1608, 0.4665, 0.4381], ["Rb", "2i", 0.3409, 0.04, 0.5652], ["Rb", "2i", 0.3963, 0.5944, 0.0621], ["Rb", "2i", 0.468, 0.3503, 0.6154], ["Rb", "2i", 0.4868, 0.8839, 0.1139], ["Li", "2i", 0.2041, 0.2481, 0.9544], ["Li", "2i", 0.2053, 0.7525, 0.4537], ["Li", "2i", 0.291, 0.5441, 0.749], ["Li", "2i", 0.2981, 0.047, 0.249], ["Sn", "2i", 0.0065, 0.0977, 0.8056], ["Sn", "2i", 0.0027, 0.8655, 0.3858], ["Sn", "2i", 0.0925, 0.3486, 0.6467], ["Sn", "2i", 0.1032, 0.7425, 0.1123], ["Sn", "2i", 0.1492, 0.399, 0.8556], ["Sn", "2i", 0.1558, 0.6391, 0.2683], ["Sn", "2i", 0.2428, 0.2335, 0.2407], ["Sn", "2i", 0.2491, 0.6894, 0.6395], ["Sn", "2i", 0.2545, 0.24, 0.7701], ["Sn", "2i", 0.258, 0.852, 0.3044], ["Sn", "2i", 0.3266, 0.7367, 0.8524], ["Sn", "2i", 0.3685, 0.1393, 0.0994], ["Sn", "2i", 0.389, 0.8854, 0.7426], ["Sn", "2i", 0.4186, 0.3506, 0.1398], ["Sn", "2i", 0.4777, 0.2, 0.3985], ["Sn", "2i", 0.4883, 0.3916, 0.3535]], "relaxed_in": "r²SCAN", "starting_structure": "a calculated one from the Materials Project"}, "ground_state": {"method": "r²SCAN", "program": "dft", "energy_above_hull_meV_per_atom": 0, "magnetic_order": "none"}, "notes_on_the_results": {"notes": ["At Sn4 the asymmetry is so near 1 that the quadrupole splitting and Vzz have no sign.", "At Sn13 the asymmetry is so near 1 that the quadrupole splitting and Vzz have no sign.", "By Löwdin's projections, Sn14's valence shell holds 1.59 s and 2.87 p electrons, of which the p orbital along the axis of Vzz holds 1.12 electrons, and the two across it 0.88 each on average; Sn15's valence shell holds 1.59 s and 2.89 p electrons, of which the p orbital along the axis of Vzz holds 1.12 electrons, and the two across it 0.89 each on average; Sn3's valence shell holds 1.59 s and 2.87 p electrons, of which the p orbital along the axis of Vzz holds 1.12 electrons, and the two across it 0.87 each on average. These counts move charge from anions to cations, so they compare only between sites with like neighbours, and to about 0.03 electron. In our tests such counts followed large changes of a gradient, but not always those of about 10%. In a few test crystals an s electron was worth about +3.6 mm/s of shift, and a p electron −0.4."]}, "run_times": {"this_property": ["r²SCAN single point with electric field gradients (56 atoms, 24 k-points): 3.4 min on 16 vCPUs (Intel Xeon).", "r²SCAN single point (56 atoms, 24 k-points): 3.5 min on 16 vCPUs (Intel Xeon).", "Together these used 1.8 vCPU-hours."]}}